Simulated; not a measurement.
{"title": "On bare α-Al₂O₃(0001), one Al atom takes 1 hfac", "sort": "removal by an acid", "process": "A model of a step in thermal atomic layer etching. Materials and reagents are varied systematically, so this pair needn't be a known or workable etch.", "surface": "bare α-Al₂O₃(0001). The reacting atom is one of the top Al atoms, chosen for its low coordination. It starts with 3 O as neighbours.", "notation": "Each energy is that of its equation's right side less the left, so it's negative where energy is released. What isn't in square brackets is a gas. hfac is hexafluoroacetylacetonate.", "series": [{"series": "On oxides, a metal atom takes 1 hfac", "what_changes": "the surface", "here": "bare α-Al₂O₃(0001)"}, {"series": "On bare α-Al₂O₃(0001), one Al atom takes 1 of an anionic ligand", "what_changes": "the ligand", "here": "hfac"}, {"series": "On bare α-Al₂O₃(0001), one Al atom takes one hfac after another", "what_changes": "their number", "here": 1}], "method": {"slab": "The slab was cut from the bulk crystal, with 4 Al–O₃–Al layers, of which the lowest is held. Its back is bare and relaxed. For this record DFT relaxed all but the 35 held atoms of the slab's 140 (Al₅₆O₈₄), in a periodic cell of 12.58 by 12.58 Å at 120° (1.37 nm²) that is 27.5 Å high.", "dft": "Plane-wave PAW DFT in our DFT code, with a cutoff of 570 eV (around which the plane waves fade out), the Γ point alone, Gaussian smearing of 0.02 eV and a dipole correction. Each gas is one molecule in a box, at the same cutoff. Structures were converged on r²SCAN+rVV10's own forces, to 0.03 eV/Å unless a doubt says otherwise, by our optimiser, in which a learned potential only chooses the next point. Each energy is then a single point with a search for lower electronic states, magnetic ones included. The values in HSE06-D3(BJ), rev-vdW-DF2, RPBE and ωB97M-V are such single points on r²SCAN+rVV10's structures, and not those methods' own minima or saddles. RPBE has no dispersion term, so can put a state that dispersion binds, as it does a large adsorbed molecule, far too high.", "search": "Each changed surface was searched with the potential PET-MAD-S 1.6, learned from r²SCAN without spin, with D3(BJ) added, in 432 relaxations from random starts, short hot dynamics, ligands placed anew, hops of anions and hops of protons. Only forms in which every ligand is whole and bonded to the reacting atom, and no other metal atom has moved by over 1.6 Å, were counted. Those counts include a deeper search, from new starts and with more moves of anions, for the surface with 1 hfac on its Al atom and 1 H on its O atoms. Molecules' shapes and spins were searched with the learned potential OrbMol-v2. DFT relaxed the lowest one or few of each, and its own lowest is given. A lower form may exist."}, "known_errors": ["This sort missed our check against whether acetylacetone etches oxide powders continuously, a little or not at all, which tests only an order. Over 9 cases, the energy of an atom's whole removal from one flat face in r²SCAN+rVV10 put 7 of 20 like pairs (35%) in the measured order, where the mark was 75% and chance gives 50%. So these energies alone don't tell which oxides an acid etches. No other acid was tested. Split afterwards, 4 of 6 pairs of one valence were right, but only 3 of the other 14. The likely reason is that these energies lack the entropy of the gas that is used up, and so favour a metal that takes more ligands.", "A search with twice the effort and another seed led DFT to a form of one of the changed surfaces over 0.1 eV lower in 11 of 46 repeated cases (by up to 1.33 eV). Those repeats were made without any deeper search. On halides, slabs with 1.5 to 2.1 times the atoms changed 12 cases' energies by 0.076 eV on average (2.1% of their mean size), and by at most 0.22. VASP, on the same structures and where it found the same total moments, changed 26 cases' energies by 0.035 eV on average (1.3% of their mean size), and by at most 0.18. A finer k-mesh changed 24 cases' energies by 0.007 eV on average (0.2% of their mean size), and by at most 0.08.", "With two or more ligands on the atom, one search alone can miss a far lower form. ", "Molecules and crystals passed our check of the changes between like cases, against measured or tabulated enthalpies, which include the vibrations that these energies lack. r²SCAN+rVV10's mean errors, with their shares of the enthalpies' mean size, were 0.17 eV (5%) for 19 sublimations of halides, 0.10 eV (9%) for 13 gaseous dimers and adducts, 0.31 eV (33%) for 9 gas reactions that each exchange two to four F for Cl (half of it from InF₃ alone) and 0.33 eV (35%) for 4 reactions that form gaseous acetylacetonates. In the first two groups its values mostly lie above the enthalpies. On r²SCAN+rVV10's structures the four shares were 4, 8, 50 and 52% in HSE06-D3(BJ); 11, 10, 39 and 46% in rev-vdW-DF2; 43, 42, 41 and 53% in RPBE; 4, 5, 35 and 24% in ωB97M-V.", "Energies are electronic ones, extrapolated to no smearing, with no zero-point, thermal or entropy terms and no spin–orbit coupling. They hold for this slab and coverage, and the slab's size wasn't varied for this case.", "These are differences between minima. No barrier was calculated, nor any decomposition of the ligands, and each gas is the one written molecule, though some would condense or form larger ones."], "values": [{"quantity": "energy to take up the last ligand from its acid", "definition": "[the starting surface] + Hhfac → [the surface with 1 hfac on its Al atom and 1 H on its O atoms]", "eV": {"r²SCAN+rVV10": -3.11, "HSE06-D3(BJ)": -3.02, "rev-vdW-DF2": -2.71, "RPBE": -1.6, "ωB97M-V": -3.04}, "agreement": "The 4 methods with dispersion agree on the sign, and span 0.40 eV, or 13% of r²SCAN+rVV10's value. RPBE, without dispersion, has the same sign as r²SCAN+rVV10."}], "notes": ["In the search for the surface with 1 hfac on its Al atom and 1 H on its O atoms, the learned potential met a form 0.24 eV below its own lowest, in which a ligand broke up or bonded to another atom than a metal's, and which DFT didn't calculate. That form was passed over, so the state may be metastable."], "states": {"about": "All of these are r²SCAN+rVV10's, unless a key names another method. An atom's number is its place in the cell, and a bonded neighbour is any atom within about 1.3 times the sum of the covalent radii. A slab's gap and edges are those of the whole thin slab at its k-points, surface states and underside included, so they aren't the material's own. The dipole is the whole cell's, and is positive where its positive end is on top. Numbers differ from state to state. Positions are those of the reacting atom, its ligands and their bonded neighbours, or of the atoms around a vacancy, with the vacuum along +z.", "each": [{"state": "the starting surface", "formula": "Al₅₆O₈₄", "bonded_neighbours_Å": {"Al139": "O130 1.69, O126 1.69, O118 1.69"}, "bonds_that_tie_it_to_the_surface_Å": {"Al139": [1.69, 1.69, 1.69]}, "bader_charges_e": {"Al139": 2.55}, "gap_eV": {"r²SCAN+rVV10": 5.37, "HSE06-D3(BJ)": 6.18}, "band_edges_from_the_vacuum_eV": {"r²SCAN+rVV10": {"highest_filled": -6.65, "lowest_empty": -1.28}, "HSE06-D3(BJ)": {"highest_filled": -7.37, "lowest_empty": -1.19}}, "dipole_e_Å": 0.01, "positions_Å": "O118 10.56 3.56 12.62; O126 8.71 5.81 12.62; O130 7.69 3.08 12.62; Al139 8.98 4.15 12.76"}, {"state": "the surface with 1 hfac on its Al atom and 1 H on its O atoms", "formula": "Al₅₆C₅H₂O₈₆F₆", "other_starts_relaxed_by_dft_lie_higher_by_eV": [0.02, 0.09, 0.09], "bonded_neighbours_Å": {"Al139": "O118 1.72, O126 1.73, O130 1.74, O141 1.88", "H155": "O119 0.96"}, "bonds_that_tie_it_to_the_surface_Å": {"Al139": [1.72, 1.73, 1.74]}, "ligands'_bonds_to_metal_atoms_Å": ["hfac: O141–Al139 1.88, O153–Al135 1.85"], "rise_from_its_starting_place_Å": 0.38, "bader_charges_e": {"Al139": 2.58, "O141": -1.31, "O153": -1.33, "sum over the ligands": -0.93}, "gap_eV": {"r²SCAN+rVV10": 2.59, "HSE06-D3(BJ)": 3.73}, "band_edges_from_the_vacuum_eV": {"r²SCAN+rVV10": {"highest_filled": -6.67, "lowest_empty": -4.08}, "HSE06-D3(BJ)": {"highest_filled": -7.47, "lowest_empty": -3.74}}, "dipole_e_Å": -0.21, "positions_Å": "O118 10.53 3.59 12.55; O119 9.59 8.25 12.64; O126 8.73 5.82 12.54; O130 7.75 3.16 12.64; Al135 12.56 7.21 13.14; Al139 9.03 4.23 13.14; O141 9.69 4.71 14.84; C142 10.56 4.12 15.52; C143 10.22 2.69 15.99; F144 9.08 2.27 15.44; F145 11.18 1.81 15.67; F146 10.08 2.66 17.33; C147 11.82 4.57 15.93; C148 12.57 5.68 15.54; C149 14.05 5.63 16.00; F150 14.65 4.50 15.59; F151 14.10 5.64 17.35; F152 14.75 6.66 15.55; O153 12.22 6.71 14.89; H154 12.37 3.87 16.55; H155 9.65 7.82 13.50"}, {"state": "Hhfac", "formula": "C₅H₂O₂F₆", "bonded_neighbours_Å": {"H1": "O14 1.01"}, "bader_charges_e": {"H1": 0.65, "O14": -1.16}}]}, "run_times": ["r²SCAN+rVV10 relaxation in our DFT code, with the learned potential PET-MAD choosing the steps, 5 runs (140 to 155 atoms): 36 to 78 s each on 16 vCPUs (AMD EPYC).", "r²SCAN+rVV10 single point in our DFT code, with a search for lower electronic states, 5 runs (140 to 155 atoms): 47 to 73 s each on 16 vCPUs (AMD EPYC).", "search for low forms with the learned potential PET-MAD and D3(BJ), 4 runs (142 to 155 atoms): 1,473 to 5,005 s each on 16 vCPUs (AMD EPYC, Intel Xeon).", "search for low forms with the learned potential PET-MAD and D3(BJ) (140 atoms): 2,277 s on 32 vCPUs (Intel Xeon).", "rev-vdW-DF2 single point in our DFT code, with a search for lower electronic states, 2 runs (140 to 155 atoms): 32 to 42 s each on 16 vCPUs (AMD EPYC).", "RPBE single point in our DFT code, with a search for lower electronic states, 2 runs (140 to 155 atoms): 20 to 28 s each on 16 vCPUs (AMD EPYC).", "HSE06-D3(BJ) single point in our DFT code, with a search for lower electronic states (140 atoms): 16 s on one H200.", "ωB97M-V single point in our DFT code, with a search for lower electronic states (140 atoms): 20 s on one H200.", "HSE06-D3(BJ) single point in our DFT code, with a search for lower electronic states (155 atoms): 22 s on one H100.", "ωB97M-V single point in our DFT code, with a search for lower electronic states (155 atoms): 39 s on one H100.", "search for a molecule's low forms with the learned potential OrbMol-v2 (15 atoms): 82 s on 8 vCPUs (AMD EPYC).", "r²SCAN+rVV10 relaxation of a molecule in our DFT code, with the learned potential OrbMol-v2 choosing the steps (15 atoms): 27 s on 16 vCPUs (AMD EPYC).", "r²SCAN+rVV10 single point of a molecule in our DFT code, with a search for lower electronic states (15 atoms): 29 s on 16 vCPUs (AMD EPYC).", "rev-vdW-DF2 single point of a molecule in our DFT code, with a search for lower electronic states (15 atoms): 20 s on 16 vCPUs (AMD EPYC).", "RPBE single point of a molecule in our DFT code, with a search for lower electronic states (15 atoms): 13 s on 16 vCPUs (AMD EPYC).", "HSE06-D3(BJ) single point of a molecule in our DFT code, with a search for lower electronic states (15 atoms): 19 s on one H200.", "ωB97M-V single point of a molecule in our DFT code, with a search for lower electronic states (15 atoms): 22 s on one H200."]}